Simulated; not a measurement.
{"material": "amorphous Sn₆₄Ga₂₇Mg₉ oxide", "family": "amorphous oxide semiconductors", "design": {"base": "Sn", "second": "Mg", "second_percent": 9, "third": "Ga", "third_percent": 27, "fourth": null, "fourth_percent": 0}, "nominal_atomic_percent": {"Ga": 9.73, "Mg": 3.24, "O": 63.96, "Sn": 23.06}, "method": "The learned potential PET-MAD-S 1.6 cooled 6 melts of about 101 atoms (starting temperature 3400 to 4000 K) at 75 to 89 K/ps, with its pressure corrected to DFT's, to 45% of their starting temperature, and then to 300 K in a few ps. r²SCAN+rVV10 then relaxed each glass's atoms and volume at 0 K. Springs kept the hot anions from pairing. So fast a quench leaves more disorder than a real glass has, and the composition may really crystallise or unmix. VASP then calculated the cells in r²SCAN+rVV10 at one k-point, without spin. A cell counts as relaxed if no force is over 0.15 eV/Å. A learned potential proposes how the ions follow a strain or a field, and directions in which it slides are pinned. That can leave one cell's modulus a fifth too high. The moduli are Voigt's averages, an upper bound. Neighbours are counted within 1.32 times the cation's usual distance to its three nearest anions, and their means are over the cations. The mean bond length averages each kind of bond's median. The formation energy is from the elements' crystals and molecules, whose runs had their own cutoff and k-meshes, with no correction. The electrons' responses are plain r²SCAN's. ε∞ is from our DFT code, by perturbation theory on a 3×3×3 mesh, with the cells as VASP had relaxed them. The ions' part of κ is VASP's, with Born charges from a finite field at one k-point. The spectrum is VASP's, of independent electrons on a 3×3×3 mesh, with the empty bands raised by HSE06's shift. Tauc's line is fitted where α is 30,000 to 200,000 per cm, and no gap is given where it ends well below the cells' lowest transitions. The index is at 633 nm, from our DFT code's ε∞, with that spectrum's dispersion.", "check_against_measurements": {"summary": "Against measurements on dense films and bulk glasses of oxides and oxynitrides, this method's mean error, and its root-mean-square error in a change, were: density 1% low and 5% (45 cases); Young's modulus 18% low and 21% (29 cases); index 1% high and 3% (34 cases); dielectric constant κ 3% low and 37% (76 cases); Tauc gap 13% low and 23% (31 cases, and 1 with no value). Over amorphous materials of all sorts, they were 1% high and 2% for 50 bond lengths, and 1% high and 13% for 53 coordination numbers. No formation energy or thermal conductivity was compared. Those cases had ε∞ from VASP's finite field at one k-point, so the index and κ with our DFT code's ε∞ haven't been compared with measurements.", "properties": {"density": {"bar": "met", "least_change_taken_as_resolved": "12%"}, "Young's modulus": {"bar": "missed, with an error in a change of 21% (23% among films), against a bar of 11% and 64% for predicting no change", "least_change_taken_as_resolved": "26%"}, "refractive index": {"bar": "missed, with an error in a change of 4.1% among films, against a bar of 3.5% and 19% for predicting no change", "least_change_taken_as_resolved": "7%"}, "dielectric constant κ": {"bar": "missed, with an error in a change of 37% (45% among films), against a bar of 15% and 90% for predicting no change", "least_change_taken_as_resolved": "57%"}, "mean bond length": {"bar": "missed, with an error in a change of 2.7% among films, against a bar of 2% and 22% for predicting no change", "least_change_taken_as_resolved": "4%"}, "mean coordination number": {"bar": "missed, with an error in a change of 13% (15% among films), against a bar of 10% and 69% for predicting no change", "least_change_taken_as_resolved": "17%"}}}, "density_g_per_cm3": {"mean": 6.057, "standard_error": 0.048, "cells": 6}, "youngs_modulus_gpa": {"mean": 126.775, "standard_error": 5.306, "cells": 6}, "refractive_index": {"mean": 2.054, "standard_error": 0.009, "cells": 4}, "static_dielectric_constant": {"mean": 13.465, "standard_error": 0.709, "cells": 4}, "mean_coordination": {"mean": 5.479, "standard_error": 0.037, "cells": 6}, "mean_bond_length_angstrom": {"mean": 2.025, "standard_error": 0.002, "cells": 6}, "formation_energy_ev_per_atom": {"mean": -1.883, "standard_error": 0.01, "cells": 6}, "reuss_lower_bound_on_youngs_modulus_gpa": 116.242, "neighbours": {"Ga": {"O": {"number": 4.783, "median_distance_angstrom": 1.907}}, "Mg": {"O": {"number": 5.158, "median_distance_angstrom": 2.039}}, "O": {"Ga": {"number": 0.738, "median_distance_angstrom": 1.907}, "Mg": {"number": 0.252, "median_distance_angstrom": 2.039}, "Sn": {"number": 2.095, "median_distance_angstrom": 2.065}}, "Sn": {"O": {"number": 5.821, "median_distance_angstrom": 2.065}}}, "notes_on_the_results": {"remarks": ["HSE06's highest filled and lowest empty levels at Γ, which may be a defect's, lie 2.59, 2.64, 2.40, 2.52 eV apart in the cells. It puts the six levels on each side of the gap 1.15 eV further apart, on average, than r²SCAN does.", "No Tauc gap is given, since the fitted line ends below the cells' lowest transitions.", "The cells' own indices are 2.072, 2.046, 2.032, 2.066, and those cells' mean density is 6.054 g/cm³."]}, "run_times": ["r²SCAN response to a field in our DFT code, 4 runs (100 to 102 atoms): 27 to 33 s each on one H100."]}